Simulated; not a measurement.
{"formula": "Cs5Br4F", "space_group": "I4", "property": "refractive index and optical absorption", "method": {"name": "r²SCAN+rVV10 by independent particles, moved to HSE06's gap, without excitons, local fields, phonons or spin–orbit coupling", "program": "dft", "known_error": "In our tests on 54 crystals with direct gaps over 1.2 eV, it missed the refractive index measured below the gap by 3% on average, while Abbe numbers were about a quarter too high, and absorption near the edge was often only half the measured."}, "notes": ["The onsets rest on HSE06's gap, which is too narrow in such halides, and leave out excitons, which lower a real edge and so take back part of that error. In our tests on five, that gap lay from 1.5 eV under the measured edge of absorption to 0.3 above it.", "The remaining notes are on the crystal's structure and ground state.", "The gap of a halide in r²SCAN+rVV10 is typically 25 to 35% too narrow, by our tests."], "caution": "Some of these results are doubtful; see the notes after them.", "values": {"refractive_index_at_long_wavelengths": 1.62, "electronic_permittivity": 2.62, "refractive_index_at_589_nm": 1.64, "birefringence_at_long_wavelengths": 0.001, "birefringence_at_589_nm": 0.0, "abbe_number": 40, "onset_of_direct_absorption_at_1_per_μm_eV": 5.54, "onset_above_band_gap_eV": 0.04, "onset_of_direct_absorption_at_10_per_μm_eV": 6.19, "direct_absorption_at_589_nm_per_μm": 0, "efficiency_of_an_ideal_solar_cell_0.5_μm_thick_by_direct_absorption_percent": 0.0}, "structure": {"cell": {"a": 10.933, "c": 7.131}, "sites": [["Cs", "2a", 0, 0, 0], ["Cs", "8c", 0.0901, 0.2648, 0.4429], ["Br", "8c", 0.0859, 0.3042, 0.9402], ["F", "2a", 0, 0, 0.4032]], "relaxed_in": "r²SCAN+rVV10", "starting_structure": "a calculated one from the Alexandria database"}, "ground_state": {"method": "r²SCAN+rVV10", "program": "dft", "energy_above_hull_meV_per_atom": 69, "magnetic_order": "none"}, "notes_on_the_results": {"notes": ["Every transition is moved up by 0.70 eV, which makes the least direct gap 5.50 eV, as in HSE06. That is also its band gap.", "The transition across r²SCAN+rVV10's least direct gap, at Γ, is allowed: its Kane energy 2|p|²/m is 2.94 eV, as a mean over polarisations (4.4 across c and 0.00 along c). That is summed over the 2 transitions within about 0.03 eV of the lowest. Another strong transition lies only 0.05 eV higher, and isn't counted.", "The polarisations' onsets lie close together: their spread, from where one reaches 1 per μm to where all do, is 0.04 eV.", "Up to 13 eV, the mean ε₂, smoothed by 0.1 eV, has peaks of 2.7 at 8.2 eV, 3.2 at 9.4 eV and 2.7 at 10.2 eV.", "Spin–orbit coupling, which is left out, narrows the least direct gap by 0.16 eV, and may move the onsets by as much."]}, "run_times": {"this_property": ["HSE06 single point with band energies (10 atoms, 3×3×3 k-mesh, bands at 6 k-points): 31 s on 16 vCPUs (Intel Xeon).", "r²SCAN+rVV10 single point with independent-particle optics (10 atoms, 45 k-points, 111 bands, k·p interpolation between the k-points): 58 s on 4 vCPUs (Intel Xeon).", "r²SCAN+rVV10 single point with independent-particle optics (10 atoms, 45 k-points, 1 k-point for the optics, 37 empty bands): 93 s on 4 vCPUs (Intel Xeon).", "Together these used 18 vCPU-minutes."]}}